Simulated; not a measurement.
{"formula": "NaLaPo2", "space_group": "R-3m", "property": "effective masses", "method": {"name": "r²SCAN+rVV10 without spin–orbit coupling or phonons, as the bare bands' conductivity masses, averaged over each edge's carriers at 300 K", "program": "The DFT code and BoltzTraP2 26.3.1", "known_error": "Without spin–orbit coupling, masses in compounds of Tl, Pb, Bi, Po or At can be far off, and in our tests on two lead chalcogenides were about four times the measured ones or more."}, "notes": ["A carrier's mass is the harmonic mean over directions.", "The distance to the next band is the least at one k-point, among the states within 0.1 eV of the edge.", "Spin–orbit coupling on its heavy atoms can change the masses markedly.", "Coordinates of k are in the reciprocal axes of the conventional cell.", "The remaining notes are on the crystal's structure and ground state.", "Nearly all the compounds of Po from which the hull is built are copies of like elements' compounds, so a missing competing phase is likelier than usual.", "Without spin–orbit coupling, the gap in r²SCAN+rVV10 of a compound of Pb, Bi or Po can be far wider than the real one, as it is in PbTe and Bi₂Te₃.", "With spin–orbit coupling a gap in r²SCAN+rVV10 is usually too narrow, so it needn't be nearer the real one than the gap without."], "values": {"electron_mass_mₑ": 0.51, "electron_masses_by_direction_mₑ": {"in the ab plane": 0.5, "along c": 0.56}, "electron_density_of_states_mass_mₑ": 1.3, "effective_density_of_conduction_states_at_300_K_per_cm3": 3.7e+19, "conduction_bottom_at": "zone-boundary point k = (0, 0.5, 1)", "distance_to_the_next_conduction_band_eV": 0.86, "hole_mass_mₑ": 0.85, "hole_masses_by_direction_mₑ": {"in the ab plane": 1.5, "along c": 0.46}, "hole_density_of_states_mass_mₑ": 2.3, "effective_density_of_valence_states_at_300_K_per_cm3": 8.8e+19, "valence_top_at": "near k = (0.05, 0.05, 0)", "distance_to_the_next_valence_band_eV": 0.0}, "structure": {"cell": {"a": 4.707, "c": 22.719}, "sites": [["Na", "3a", 0, 0, 0], ["La", "3b", 0, 0, 0.5], ["Po", "6c", 0, 0, 0.2494]], "relaxed_in": "r²SCAN+rVV10", "starting_structure": "a guess, made by putting other elements into another crystal's structure, with its cell estimated from like compounds, by learned potentials and a fit to DFT's volumes"}, "ground_state": {"method": "r²SCAN+rVV10", "program": "dft", "energy_above_hull_meV_per_atom": 0, "magnetic_order": "none"}, "run_times": {"this_property": ["r²SCAN+rVV10 single point with band energies, 4 runs (4 atoms, 64 k-points): from 7 s (bands at 48 k-points) to 14 s (bands at 255 k-points) on 4 vCPUs (AMD EPYC), summing to 48 s.", "r²SCAN+rVV10 single point with band energies, 2 runs (4 atoms, 64 k-points, bands at 320 k-points): 10 s each on 16 vCPUs (AMD EPYC).", "BoltzTraP2, band interpolation and Boltzmann transport (4 atoms, 4 bands, 757 irreducible k-points): 28 s on 4 vCPUs (Intel Xeon).", "Together these used 10 vCPU-minutes."]}}